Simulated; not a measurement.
{"formula": "CsMgAsS3", "space_group": "P2_1/m", "property": "electric field gradients and quadrupole couplings", "method": {"name": "r²SCAN+rVV10", "program": "dft", "known_error": "In our tests on 74 crystals, 83 quadrupole couplings of various elements lay typically 10% from the measured ones, and within 25% four times in five, though small ones can be far off."}, "notes": ["The gradients are for atoms at rest. Vzz is the tensor's principal value of largest size. A coupling is the size of eQVzz/h, for the isotope's tabulated quadrupole moment Q (Stone, IAEA, INDC(NDS)-0833, 2021). A site's number counts its element's sites in the structure's order.", "The remaining notes are on the crystal's structure and ground state.", "The gap in r²SCAN+rVV10 is typically 20 to 30% too narrow, by our tests."], "caution": "Some of these results are doubtful; see the notes after them.", "values": {"sites": {"Cs": {"Vzz_1e21_V_per_m2": -9.44, "asymmetry": 0.4, "isotope": "133Cs", "quadrupole_coupling_size_MHz": 0.783, "highest_NQR_line_MHz": 0.165}, "As": {"Vzz_1e21_V_per_m2": -15.9, "asymmetry": 0.07, "Vzz_axis": "towards a neighbouring S", "isotope": "75As", "quadrupole_coupling_size_MHz": 119, "highest_NQR_line_MHz": 59.8}, "Mg": {"Vzz_1e21_V_per_m2": 0.75, "asymmetry": 0.41, "isotope": "25Mg", "quadrupole_coupling_size_MHz": 3.61, "highest_NQR_line_MHz": 1.05}, "S1": {"Vzz_1e21_V_per_m2": -8.68, "asymmetry": 0.92, "isotope": "33S", "quadrupole_coupling_size_MHz": 14.6, "highest_NQR_line_MHz": 8.25}, "S2": {"Vzz_1e21_V_per_m2": 11.3, "asymmetry": 0.04, "isotope": "33S", "quadrupole_coupling_size_MHz": 19.0, "highest_NQR_line_MHz": 9.48}, "S3": {"Vzz_1e21_V_per_m2": 0.95, "asymmetry": 0.31, "isotope": "33S", "quadrupole_coupling_size_MHz": 1.59, "highest_NQR_line_MHz": 0.807}}}, "structure": {"cell": {"a": 8.985, "b": 3.944, "c": 10.088, "beta": 112.29}, "sites": [["Cs", "2e", 0.2234, 0.25, 0.2507], ["As", "2e", 0.6643, 0.25, 0.1085], ["Mg", "2e", 0.1025, 0.25, 0.6174], ["S", "2e", 0.1442, 0.25, 0.8747], ["S", "2e", 0.5369, 0.25, 0.8703], ["S", "2e", 0.8079, 0.25, 0.4692]], "relaxed_in": "r²SCAN+rVV10", "starting_structure": "a guess, made by putting other elements into a known structure and scaling its cell"}, "ground_state": {"method": "r²SCAN+rVV10", "program": "dft", "energy_above_hull_meV_per_atom": 124, "magnetic_order": "none"}, "notes_on_the_results": {"notes": ["By Löwdin's projections, As's p orbital along the axis of Vzz holds 0.93 electrons, and the two across it 0.83 each on average. These counts move charge from anions to cations, so they compare only between sites with like neighbours, and to about 0.03 electron. In our tests an imbalance of under 0.2 electron followed the gradient poorly.", "Where the asymmetry is near 1, Vzz's sign and axis say little."]}, "run_times": {"this_property": ["r²SCAN+rVV10 single point with electric field gradients (12 atoms, 120 k-points): 10 s on 16 vCPUs (Intel Xeon).", "r²SCAN+rVV10 single point (12 atoms, 120 k-points): 12 s on 16 vCPUs (Intel Xeon).", "Together these used 5.9 vCPU-minutes."]}}